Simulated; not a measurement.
{"formula": "HfTi5Rh6", "space_group": "Immm", "property": "relaxed structure and formation energy", "method": {"name": "r²SCAN", "program": "dft", "known_error": "On alloys and other crystals with few anions or none in our tests, it missed measured formation enthalpies by 0.05 eV per atom and volumes by 1.5% on average. Its competing phases and elements may have used any of our builds. Put on one zero, their energies agreed within 0.13 meV per atom in nine of ten, but about one magnetic run in fifty ended in another state."}, "notes": ["A learned potential took the relaxation's first steps, and DFT finished it. No distortion of lower symmetry was looked for, except any that an order of spins or orbitals brings, so the crystal may be unstable against one.", "The values with spin–orbit coupling rest on a further run, with no atom moved and the spins started along c. All the others leave it out.", "The hull is built from a list of measured and predicted phases of these elements, in the same method. Most of those were relaxed by a learned potential and then loosely by DFT, which in a few left the potential's cell as it was.", "In our tests the cohesive energies of 22 transition metals missed by 0.4 eV per atom on average, and a compound carries its elements' errors in proportion.", "The states at the Fermi level are averaged over about 0.1 eV.", "A label such as Ti1 counts that element's sites, in the structure's order.", "The formation energy is relative to hcp Hf, ω-Ti (lower in r²SCAN than its usual form) and fcc Rh.", "Our list of phases has no other structure of this formula, so none was compared."], "caution": "Some of these results are doubtful; see the notes after them.", "values": {"formation_energy_eV_per_atom": -0.818, "energy_above_hull_meV_per_atom": 22, "cohesive_energy_eV_per_atom": 6.02, "band_gap_eV": 0.0, "states_at_fermi_level_per_eV_per_atom": 0.78, "unenhanced_sommerfeld_coefficient_mJ_per_K2_per_mol_of_atoms": 1.84, "density_g_per_cm3": 9.48, "volume_Å3_per_atom": 15.11, "magnetic_order": "antiferromagnetic", "kind_of_order_is_decided_in_this_method": true, "net_moment_μB_per_formula_unit": 0.0, "formation_energy_with_spin_orbit_eV_per_atom": -0.818, "band_gap_with_spin_orbit_eV": 0.0, "states_at_fermi_level_with_spin_orbit_per_eV_per_atom": 0.79, "dimensions_of_bonding": 3, "is_polar": false, "nearest_neighbours_Å": {"Ti–Rh": 2.59, "Hf–Rh": 2.81}, "neighbours": {"Hf": "8 Rh (4 at 2.81 and 4 at 2.88 Å) and 6 Ti (4 at 2.87 and 2 at 3.45 Å)", "Ti1": "8 Rh (4 at 2.59 and 4 at 2.62 Å), 4 Ti at 3.09 Å and 2 Hf at 3.45 Å", "Ti2": "8 Rh (4 at 2.64, 2 at 2.65 and 2 at 2.71 Å) and 6 Ti (2 at 2.92, 2 at 3.09 and 2 at 3.46 Å)", "Ti3": "8 Rh (2 at 2.70, 2 at 2.76 and 4 at 2.83 Å), 2 Hf at 2.87 Å and 4 Ti (2 at 2.92 and 2 at 3.46 Å)", "Rh1": "6 Ti (2 at 2.59, 2 at 2.71 and 2 at 2.76 Å), 2 Hf at 2.88 Å and 5 Rh (4 at 2.97 and 1 at 2.98 Å)", "Rh2": "7 Ti at 2.62 to 2.83 Å, 1 Hf at 2.81 Å and 4 Rh (2 at 2.95 and 2 at 2.97 Å)"}, "lowest_mixture_of_other_formulas": [{"formula": "TiRh", "space_group": "Cmcm", "share_of_atoms": 0.75, "formation_energy_eV_per_atom": -0.814, "structure_is_by_analogy": true}, {"formula": "Hf2TiRh3", "space_group": "Immm", "share_of_atoms": 0.25, "formation_energy_eV_per_atom": -0.917, "structure_is_by_analogy": true}], "energy_above_that_mixture_meV_per_atom": 22}, "structure": {"cell": {"a": 4.224, "b": 6.9, "c": 12.445}, "sites": [["Hf", "2a", 0, 0, 0], ["Ti", "2d", 0.5, 0, 0.5], ["Ti", "4i", 0, 0, 0.3186], ["Ti", "4j", 0.5, 0, 0.1562], ["Rh", "4h", 0, 0.2163, 0.5], ["Rh", "8l", 0, 0.2719, 0.168]], "relaxed_in": "r²SCAN", "before_relaxation": {"source": "a calculated one from the Alexandria database", "space_group": "Immm", "cell": {"a": 4.257, "b": 6.918, "c": 12.514}, "sites": [["Hf", "2a", 0, 0, 0], ["Ti", "2d", 0.5, 0, 0.5], ["Ti", "4i", 0, 0, 0.32], ["Ti", "4j", 0.5, 0, 0.1574], ["Rh", "4h", 0, 0.2198, 0.5], ["Rh", "8l", 0, 0.2696, 0.1684]]}}, "notes_on_the_results": {"notes": ["Only some starts reach its moments, and DFT often gives such a metal moments that the real one lacks, so this one's may not be real."]}, "run_times": {"relaxation_and_ground_state": ["The learned potential PET-MAD, first guess at the structure, which DFT may not use (12 atoms): 17 s on 4 vCPUs (AMD EPYC).", "r²SCAN single point, 19 runs (12 atoms): from 12 s (240 k-points, light settings) to 72 s (192 k-points, spin-polarised, light settings) on 4 vCPUs (AMD EPYC), summing to 10 min.", "r²SCAN single point, 10 runs (spin-polarised): from 14 s (24 atoms, 96 k-points, light settings) to 67 s (24 atoms, 240 k-points) on 16 vCPUs (AMD EPYC), summing to 5.6 min.", "r²SCAN relaxation, 6 runs: from 13 s (12 atoms, 243 k-points, 5 steps) to 2.0 min (24 atoms, 240 k-points, spin-polarised, 4 steps) on 16 vCPUs (AMD EPYC), summing to 4.5 min.", "r²SCAN single point with band energies (24 atoms, 240 k-points, bands at 130 k-points, spin-polarised): 2.6 min on 16 vCPUs (AMD EPYC).", "r²SCAN single point with density of states (24 atoms, 64 k-points, 512-point k-mesh for the density of states, spin-polarised): 60 s on 16 vCPUs (AMD EPYC).", "r²SCAN+SOC single point with density of states (24 atoms, 64 k-points, 512-point k-mesh for the density of states): 3.9 min on 16 vCPUs (AMD EPYC).", "Together these used 5.4 vCPU-hours."]}}